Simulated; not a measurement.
{"material": "amorphous SiO₂/largely crystalline HfO₂ with an oxide layer of 75% Nd and 25% In", "family": "dipole layers between amorphous silica and largely crystalline hafnia", "design": {"dopant": "In", "codopant": "Nd", "share": 75}, "added_cations_1e14_per_cm2": {"In": 1.81, "Nd": 5.44}, "method": "Learned potentials made this structure. NEP89 quenched the two films, and PET-MAD relaxed them, and then, with every mass set to 25 u, melted the middle of the stack at 5000 K, held it at 3200 K for 4.5 ps, cooled it to 1400 K in 9 ps and then to 100 K, and relaxed it. r²SCAN in our DFT code at 500 eV (PAW, Γ point, dipole correction) then relaxed it for up to 12 steps, towards 0.12 eV/Å. Atoms tagged 0 stayed where the potentials put them, and those tagged 2 moved as one body. The undoped stacks' and crystalline oxides' values were calculated beforehand in our DFT code, with the same PAW files. A threshold shift is the vacuum step of a blank, which is the same stack with a layer of HfO₂, less this stack's. The learned potential is poor for open 4f shells, so it melted La in place of Nd, and only the DFT relaxation tells the two apart. There Nd is trivalent, with its 4f electrons held in the core, so their levels are left out of the gap.", "check_against_measurements": "This method missed its check: for six elements, differences between mean shifts were 0.32 V off, where 0.25 was allowed and predicting no change gives 0.44. That supports a large change's direction, and not its size. The other quantities are unchecked. No measured shift was compared for In. No measured shift was compared for Nd.", "limits": "There is no silicon channel, gate metal or fixed charge, and the layer was put at the interface by hand. The potentials have no explicit long-range electrostatics. PET-MAD's energies favour large dipoles more than r²SCAN's do, so it probably exaggerates differences between layers. The slab's free faces can set its gap. The melt's height is fixed by an assumed volume for each oxide, which the added thickness mostly repeats.", "note": "This is one small glass. Its step scatters from glass to glass by 0.6 to 1.2 V, depending on the layer, so only the mean of many is a prediction. A state's shares are as our DFT code divides it among the atoms, and another division would give other shares.", "caution": "Some of these results are doubtful; see the notes after them.", "zero_of_the_shifts": "The blank only adds HfO₂ to HfO₂, which should shift nothing, yet its vacuum step lies 0.26 ± 0.05 V from that of the stack with no layer, for an unknown cause. So the zero of these shifts is unsure by about that much, and those from the blank were mostly more negative than the measured ones.", "threshold_shift_of_all_cells_V": {"mean": -0.506, "standard_error": 0.07, "cells": 128, "mean_from_the_stack_with_no_layer": -0.242}, "r2SCAN": {"vacuum_step_hafnia_less_silica_eV": -0.857, "slab_gap_eV": 3.691, "highest_filled_state_shares": {"Si": 0.01, "O": 0.94, "Hf": 0.01, "Nd": 0.03, "In": 0.01}, "lowest_empty_state_shares": {"Si": 0.06, "O": 0.56, "Hf": 0.04, "Nd": 0.08, "In": 0.26}, "threshold_shift_V": -1.225, "largest_force_left_eV_per_angstrom": 0.212, "dopants": {"In": {"effective_coordination_number": 4.09, "oxygen_bond_angstrom": 2.093, "share_of_its_oxygens_on_Si": 0.67, "share_of_its_oxygens_on_Hf": 0.22}, "Nd": {"effective_coordination_number": 5.42, "oxygen_bond_angstrom": 2.408, "share_of_its_oxygens_on_Si": 0.64, "share_of_its_oxygens_on_Hf": 0.36}}, "Si_O_Si_bridges": 40, "oxygens_on_one_Si": 16, "O_O_bonds": 0}, "structure_from_the_learned_potentials": {"cell_angstrom": [10.5, 10.5, 29.0], "elements": "Si Si Si O O Si O Si O O O O O Si O Si O Si O O O Si O O Si O O O O O Si Si Si O Si Si O Si O O O O Si O Si O O O O O Si Si O O O Si Si O O O Si O O Si O O O O O O O O Hf O O O Hf O O O O O O O O O O O Hf Hf O O O O Hf O Hf Hf Hf Hf Hf O O O O Hf O Hf O Hf Hf O O O O Hf O O Hf O Hf Hf Hf O O Hf Hf O Hf Hf O O O O Hf O O O O O O O O O Nd O Nd O O O O O O In Nd O Nd O O Nd O Nd O In", "tags": "10000010011110101010001000001111110011000001101000111111111011110110100012221221221222211111122111212121121212221121112221122111221221211122122111111111111111111111", "positions_angstrom": [[4.479, 5.191, 11.388], [4.351, 6.326, 8.676], [2.448, 8.462, 7.827], [2.838, 4.144, 5.987], [7.627, 9.33, 5.129], [5.653, 1.527, 7.576], [5.112, 0.814, 8.92], [7.677, 0.293, 5.823], [6.146, 0.677, 6.257], [2.404, 1.063, 19.961], [10.289, 6.71, 10.39], [1.371, 4.586, 10.475], [6.096, 6.818, 14.887], [7.079, 5.138, 5.929], [8.3, 9.956, 11.554], [1.261, 4.443, 6.236], [1.646, 2.485, 11.945], [0.442, 7.311, 6.177], [3.96, 6.286, 10.265], [1.574, 8.473, 6.443], [0.241, 3.421, 5.435], [9.214, 2.897, 5.752], [8.512, 5.03, 11.929], [8.537, 1.519, 5.092], [8.112, 7.9, 5.759], [5.745, 7.101, 8.517], [7.882, 7.853, 7.38], [10.353, 6.924, 7.628], [0.809, 2.311, 9.442], [0.345, 0.239, 11.05], [10.464, 7.703, 9.112], [9.37, 10.295, 10.423], [9.031, 5.6, 10.565], [9.47, 4.343, 9.585], [7.291, 6.694, 8.369], [4.309, 4.074, 6.665], [0.522, 0.38, 15.295], [0.212, 4.427, 14.734], [3.362, 9.729, 8.175], [4.557, 2.524, 6.977], [8.149, 4.062, 5.367], [8.451, 0.153, 7.241], [8.473, 1.536, 8.109], [9.588, 9.042, 9.393], [3.936, 10.422, 9.531], [7.405, 5.312, 7.521], [1.503, 8.286, 9.168], [3.285, 7.091, 7.741], [7.002, 2.208, 8.179], [9.685, 7.836, 5.325], [5.616, 7.26, 13.378], [8.646, 2.111, 15.115], [7.896, 6.516, 9.815], [3.106, 4.872, 12.293], [8.339, 1.14, 13.878], [1.371, 1.465, 10.7], [1.269, 9.614, 14.636], [8.885, 1.111, 9.601], [0.285, 8.897, 13.509], [4.376, 4.826, 8.1], [1.674, 4.128, 11.994], [5.231, 3.925, 10.849], [2.741, 0.704, 10.302], [0.491, 3.901, 9.282], [0.984, 4.418, 7.856], [4.514, 9.438, 10.681], [5.562, 5.865, 12.458], [9.368, 2.627, 7.349], [9.627, 5.416, 15.329], [7.318, 6.586, 5.194], [1.026, 5.926, 5.599], [5.529, 4.662, 5.739], [1.174, 9.925, 19.71], [3.87, 6.393, 22.085], [6.357, 1.147, 23.844], [3.87, 9.893, 22.087], [6.599, 2.674, 19.699], [6.4, 6.394, 21.887], [1.152, 6.389, 21.908], [7.606, 0.845, 19.575], [6.356, 4.644, 23.842], [3.558, 1.139, 23.905], [4.931, 3.561, 13.986], [8.797, 8.141, 23.908], [1.112, 4.64, 23.864], [6.357, 8.15, 23.837], [9.127, 2.886, 22.093], [3.007, 3.239, 18.852], [6.209, 9.841, 19.781], [2.45, 8.101, 17.455], [5.299, 9.955, 17.97], [4.981, 4.578, 16.525], [10.352, 8.065, 20.266], [6.399, 9.9, 21.883], [2.409, 6.39, 23.488], [2.842, 6.023, 18.489], [1.257, 2.82, 19.765], [1.238, 6.521, 19.755], [10.244, 1.138, 22.388], [9.243, 8.01, 18.265], [7.65, 9.891, 23.472], [3.388, 1.648, 16.476], [1.154, 9.891, 21.907], [2.418, 10.065, 17.976], [5.384, 2.587, 18.167], [2.409, 2.889, 23.488], [5.286, 8.093, 20.305], [10.242, 4.638, 22.39], [8.593, 1.231, 16.48], [7.65, 6.391, 23.475], [2.409, 9.89, 23.488], [9.126, 9.889, 22.091], [8.001, 8.069, 16.628], [5.109, 1.093, 20.234], [6.402, 2.889, 21.885], [9.187, 1.383, 18.388], [0.549, 7.143, 17.931], [10.369, 1.257, 20.244], [7.65, 2.887, 23.474], [3.557, 8.14, 23.904], [4.988, 4.643, 22.368], [5.884, 8.446, 16.543], [4.365, 4.719, 18.347], [1.154, 2.884, 21.906], [3.872, 2.892, 22.089], [6.727, 6.632, 19.763], [3.789, 1.186, 18.437], [5.825, 6.491, 18.035], [4.987, 8.144, 22.366], [4.989, 1.143, 22.368], [2.577, 10.036, 13.74], [1.113, 8.142, 23.865], [8.796, 4.637, 23.906], [0.435, 4.646, 20.184], [10.243, 8.141, 22.39], [5.614, 4.661, 20.049], [10.056, 9.929, 18.358], [1.659, 4.146, 15.485], [1.113, 1.142, 23.865], [8.799, 1.137, 23.906], [0.461, 2.356, 17.938], [9.127, 6.39, 22.096], [3.556, 4.642, 23.903], [7.666, 8.493, 19.484], [5.344, 1.653, 15.112], [8.172, 3.176, 18.635], [8.515, 9.413, 14.276], [10.1, 2.876, 14.906], [2.335, 8.25, 19.685], [1.525, 8.472, 15.755], [6.23, 9.811, 15.218], [5.765, 1.286, 12.716], [0.688, 4.666, 13.156], [1.409, 2.056, 16.079], [7.582, 5.297, 16.505], [7.471, 3.24, 15.15], [2.39, 8.635, 12.094], [6.658, 8.344, 12.816], [4.026, 7.606, 13.322], [3.786, 5.309, 14.819], [8.4, 6.162, 18.727], [6.781, 3.431, 12.502], [4.048, 7.714, 16.408], [6.206, 10.086, 11.804]]}, "structure_after_r2SCAN": {"cell_angstrom": [10.5, 10.5, 29.0], "elements": "Si Si Si O O Si O Si O O O O O Si O Si O Si O O O Si O O Si O O O O O Si Si Si O Si Si O Si O O O O Si O Si O O O O O Si Si O O O Si Si O O O Si O O Si O O O O O O O O Hf O O O Hf O O O O O O O O O O O Hf Hf O O O O Hf O Hf Hf Hf Hf Hf O O O O Hf O Hf O Hf Hf O O O O Hf O O Hf O Hf Hf Hf O O Hf Hf O Hf Hf O O O O Hf O O O O O O O O O Nd O Nd O O O O O O In Nd O Nd O O Nd O Nd O In", "tags": "10000010011110101010001000001111110011000001101000111111111011110110100012221221221222211111122111212121121212221121112221122111221221211122122111111111111111111111", "positions_angstrom": [[4.587, 4.939, 11.194], [4.351, 6.326, 8.676], [2.448, 8.462, 7.827], [2.838, 4.144, 5.987], [7.627, 9.33, 5.129], [5.653, 1.527, 7.576], [5.193, 0.722, 8.892], [7.677, 0.293, 5.823], [6.146, 0.677, 6.257], [2.811, 0.587, 19.562], [10.333, 6.692, 10.385], [1.472, 4.553, 10.43], [6.448, 6.493, 14.494], [7.079, 5.138, 5.929], [8.406, 9.879, 11.542], [1.261, 4.443, 6.236], [1.682, 2.414, 11.921], [0.442, 7.311, 6.177], [3.97, 6.193, 10.256], [1.574, 8.473, 6.443], [0.241, 3.421, 5.435], [9.214, 2.897, 5.752], [8.59, 4.972, 11.918], [8.537, 1.519, 5.092], [8.112, 7.9, 5.759], [5.745, 7.101, 8.517], [7.882, 7.853, 7.38], [10.353, 6.924, 7.628], [0.833, 2.285, 9.42], [0.408, 0.198, 10.964], [10.478, 7.687, 9.112], [9.422, 10.273, 10.386], [9.081, 5.585, 10.566], [9.519, 4.323, 9.589], [7.291, 6.694, 8.369], [4.309, 4.074, 6.665], [0.859, 0.062, 14.809], [0.564, 4.318, 14.647], [3.362, 9.729, 8.175], [4.557, 2.524, 6.977], [8.149, 4.062, 5.367], [8.451, 0.153, 7.241], [8.473, 1.536, 8.109], [9.618, 9.037, 9.326], [3.982, 10.398, 9.526], [7.405, 5.312, 7.521], [1.536, 8.244, 9.188], [3.285, 7.091, 7.741], [7.002, 2.208, 8.179], [9.685, 7.836, 5.325], [5.928, 6.898, 12.99], [9.019, 1.996, 14.755], [7.944, 6.485, 9.79], [3.284, 4.68, 12.205], [8.808, 1.24, 13.369], [1.435, 1.414, 10.652], [1.653, 9.274, 14.219], [8.88, 1.099, 9.601], [0.616, 8.561, 13.139], [4.376, 4.826, 8.1], [1.8, 4.042, 11.923], [5.213, 3.66, 10.544], [2.843, 0.788, 10.218], [0.532, 3.87, 9.279], [0.984, 4.418, 7.856], [4.495, 9.343, 10.641], [5.866, 5.559, 12.033], [9.368, 2.627, 7.349], [10.008, 5.278, 15.307], [7.318, 6.586, 5.194], [1.026, 5.926, 5.599], [5.529, 4.662, 5.739], [1.574, 9.462, 19.276], [4.313, 5.896, 21.637], [6.8, 0.65, 23.396], [4.313, 9.396, 21.639], [7.015, 2.168, 19.252], [6.843, 5.896, 21.439], [1.596, 5.892, 21.46], [8.017, 0.322, 19.064], [6.8, 4.148, 23.394], [4.001, 0.642, 23.457], [5.286, 3.526, 13.637], [9.24, 7.644, 23.46], [1.555, 4.143, 23.416], [6.8, 7.653, 23.389], [9.57, 2.389, 21.645], [3.45, 2.758, 18.498], [6.634, 9.341, 19.333], [2.854, 7.684, 17.039], [5.712, 9.546, 17.513], [5.267, 4.041, 16.12], [10.758, 7.582, 19.806], [6.842, 9.403, 21.435], [2.852, 5.893, 23.04], [3.231, 5.553, 18.029], [1.671, 2.352, 19.337], [1.633, 6.045, 19.288], [10.688, 0.641, 21.94], [9.634, 7.572, 17.808], [8.093, 9.394, 23.024], [3.72, 1.276, 16.09], [1.597, 9.394, 21.459], [2.829, 9.635, 17.563], [5.848, 2.05, 17.668], [2.852, 2.392, 23.04], [5.71, 7.594, 19.847], [10.685, 4.141, 21.942], [8.968, 0.884, 15.96], [8.093, 5.894, 23.027], [2.852, 9.393, 23.04], [9.569, 9.392, 21.643], [8.268, 7.819, 16.247], [5.528, 0.596, 19.788], [6.845, 2.392, 21.437], [9.599, 0.92, 17.924], [0.969, 6.731, 17.478], [10.779, 0.773, 19.789], [8.093, 2.39, 23.026], [4.0, 7.643, 23.456], [5.431, 4.146, 21.92], [6.275, 8.288, 15.951], [4.762, 4.273, 17.966], [1.597, 2.388, 21.458], [4.316, 2.395, 21.641], [7.148, 6.141, 19.331], [4.177, 0.722, 18.035], [6.174, 5.886, 17.675], [5.43, 7.647, 21.918], [5.432, 0.646, 21.92], [2.933, 9.662, 13.298], [1.556, 7.645, 23.417], [9.239, 4.14, 23.458], [0.846, 4.171, 19.749], [10.686, 7.644, 21.942], [6.02, 4.129, 19.659], [10.463, 9.476, 17.893], [2.066, 3.976, 15.234], [1.556, 0.645, 23.417], [9.242, 0.64, 23.458], [0.877, 1.903, 17.513], [9.57, 5.893, 21.648], [3.999, 4.145, 23.455], [8.106, 8.001, 19.104], [5.703, 1.786, 15.007], [8.643, 2.681, 18.332], [9.038, 9.539, 13.851], [10.485, 2.748, 14.751], [2.74, 7.782, 19.238], [1.955, 8.141, 15.332], [6.596, 9.671, 14.663], [5.936, 1.195, 12.635], [0.864, 4.681, 13.061], [1.781, 1.748, 15.634], [7.819, 5.152, 16.027], [7.825, 3.076, 14.918], [2.668, 8.123, 11.772], [6.879, 8.018, 12.391], [4.324, 7.191, 13.073], [4.068, 5.177, 14.598], [8.78, 5.732, 18.189], [6.91, 3.232, 12.121], [4.486, 7.317, 16.027], [6.178, 9.865, 12.004]]}, "notes_on_the_results": {"known_limit": "Where our DFT code holds a lanthanide's 4f shell in the core, it uses pslibrary's PAW files with an added f projector. That projector was set by agreement with VASP, so a repeat in VASP isn't wholly independent. "}, "run_times": ["melt and quench of 2 cells with the learned potential PET-MAD, 64 runs (164 atoms): 2,383 to 6,488 s each on 4 vCPUs (AMD EPYC, Intel Xeon).", "r²SCAN relaxation in our DFT code, 128 runs (164 atoms): 178 to 1,226 s each on 16 vCPUs (AMD EPYC, Intel Xeon).", "HSE06 single point in our DFT code, 4 runs (164 atoms): 500 to 1,017 s each on 16 vCPUs (AMD EPYC, Intel Xeon)."]}